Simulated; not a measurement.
{"formula": "Np3Se4", "space_group": "I-43d", "property": "electric field gradients and quadrupole couplings", "method": {"name": "r²SCAN", "program": "dft", "known_error": "In our tests on 74 crystals, none a known magnet or with a U, 83 quadrupole couplings lay typically 10% from the measured ones, but small ones can be far off, and in four salts with nearly degenerate d orbitals Fe's Mössbauer splittings were mostly 1.6 to 3 times too large."}, "notes": ["The gradients are for atoms at rest. Vzz is the tensor's principal value of largest size.", "Spin–orbit coupling is left out, which can move the gradients at and beside Np. In our tests it moved some heavy elements' by next to nothing, and Bi's in Bi₂Se₃ by over half.", "The remaining notes are on the crystal's structure and ground state.", "A partly filled 5f shell has several states in r²SCAN, and a calculation can end in one that is up to 0.1 eV per atom above the lowest, with another gap and another ranking of the magnetic orders. In our tests, r²SCAN's volumes for metals with moments on uranium, plutonium or americium ran from 6% too small to 15% too large.", "The ground state's moments on neptunium are the spins alone, without the orbital moments that spin–orbit coupling brings. The real moments on neptunium, and their order, may be quite different, and in many such metals they vanish.", "DFT can miss strong correlation in the 5f bands of neptunium, so the real states at the Fermi level may be quite different.", "r²SCAN can give a metal moments that are too large, or that the real one lacks, and can choose the wrong order."], "caution": "The crystal's structure or ground state is in some doubt; see the notes after the results.", "values": {"sites": {"Np": {"Vzz_1e21_V_per_m2": null}, "Se": {"Vzz_1e21_V_per_m2": 3.34, "asymmetry": 0.36}}}, "structure": {"cell": {"a": 8.887}, "sites": [["Np", "12a", 0.375, 0, 0.25], ["Se", "16c", 0.0747, 0.0747, 0.0747]], "relaxed_in": "r²SCAN", "starting_structure": "a measured one from the Crystallography Open Database"}, "ground_state": {"method": "r²SCAN", "program": "dft", "energy_above_hull_meV_per_atom": 16, "magnetic_order": "ferromagnetic", "kind_of_order_is_decided_in_this_method": false}, "notes_on_the_results": {"notes": ["In 10²¹ V/m², Vzz comes out as +13.1 (asymmetry 0.27) at Np. That isn't given as a value, since the f shell may be partly filled, and this calculation can't be relied on for which of its orbitals are filled.", "By Löwdin's projections, Se's p orbital along the axis of Vzz holds 1.49 electrons, and the two across it 1.52 each on average. These counts move charge from anions to cations, so they compare only between sites with like neighbours, and to about 0.03 electron. In our tests an imbalance of under 0.2 electron followed the gradient poorly.", "The gradients are those of the magnetic state, whose order, uneven filling of the orbitals or slight distortion can give a site a gradient or an asymmetry that the structure's symmetry forbids. Where it makes a site's atoms differ, the largest is given. Vzz runs from +2.02 to +3.34 at Se and from +11.5 to +13.1 at Np.", "The remaining notes are on the crystal's structure and ground state.", "The magnetic order is undecided, since an order that lay near or below parallel spins in rougher runs has no final run on this structure.", "Relaxing the crystal in its magnetic order failed or led to another order, so its structure is not its own minimum.", "A distortion to a lower symmetry shifts atoms by up to 0.06 Å, which is averaged out in the structure that is given."]}, "run_times": {"this_property": ["r²SCAN single point with electric field gradients, with its SCF unconverged, 4 runs (14 atoms, spin-polarised): from 12 min (256 k-points) to 37 min (500 k-points) on 16 vCPUs, summing to 89 min.", "r²SCAN single point with electric field gradients, 2 runs (14 atoms, spin-polarised): 26 min (256 k-points) and 50 min (500 k-points) on 32 vCPUs.", "r²SCAN single point, with its SCF unconverged (14 atoms, 256 k-points, spin-polarised): 11 min on 16 vCPUs (AMD EPYC).", "r²SCAN single point (14 atoms, 256 k-points, spin-polarised): 25 min on 32 vCPUs (AMD EPYC).", "Together these used 80 vCPU-hours."]}}